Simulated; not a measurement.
{"formula": "Ca2Zn5Ga3", "space_group": "Ibam", "property": "relaxed structure and formation energy", "method": {"name": "r²SCAN", "program": "dft", "known_error": "On alloys and other crystals with few anions or none in our tests, it missed measured formation enthalpies by 0.05 eV per atom and volumes by 1.5% on average. Its competing phases and elements may have used any of our builds. Put on one zero, their energies agreed within 0.13 meV per atom in nine of ten, but about one magnetic run in fifty ended in another state."}, "notes": ["A learned potential took the relaxation's first steps, and DFT finished it. No distortion of lower symmetry was looked for, except any that an order of spins or orbitals brings, so the crystal may be unstable against one.", "The hull is built from a list of measured and predicted phases of these elements, in the same method. Most of those were relaxed by a learned potential and then loosely by DFT, which in a few left the potential's cell as it was.", "The states at the Fermi level are averaged over about 0.1 eV.", "A label such as Zn1 counts that element's sites, in the structure's order.", "The formation energy is relative to fcc Ca, hcp Zn and α-Ga.", "Our list of phases has no other structure of this formula, so none was compared."], "structure": {"cell": {"a": 10.743, "b": 11.778, "c": 5.907}, "sites": [["Ca", "8j", 0.2501, 0.3757, 0], ["Zn", "4a", 0, 0, 0.25], ["Zn", "8g", 0, 0.2504, 0.25], ["Zn", "8j", 0.1353, 0.6253, 0], ["Ga", "4b", 0.5, 0, 0.25], ["Ga", "8j", 0.1355, 0.1268, 0]], "relaxed_in": "r²SCAN", "before_relaxation": {"source": "a calculated one from the Alexandria database", "space_group": "Ibam", "cell": {"a": 11.022, "b": 11.82, "c": 5.944}, "sites": [["Ca", "8j", 0.2494, 0.3759, 0], ["Zn", "4a", 0, 0, 0.25], ["Zn", "8g", 0, 0.25, 0.25], ["Zn", "8j", 0.1365, 0.626, 0], ["Ga", "4b", 0.5, 0, 0.25], ["Ga", "8j", 0.1377, 0.1265, 0]]}}, "values": {"formation_energy_eV_per_atom": -0.367, "energy_above_hull_meV_per_atom": 18, "cohesive_energy_eV_per_atom": 2.37, "band_gap_eV": 0.0, "states_at_fermi_level_per_eV_per_atom": 0.34, "unenhanced_sommerfeld_coefficient_mJ_per_K2_per_mol_of_atoms": 0.8, "density_g_per_cm3": 5.48, "volume_Å3_per_atom": 18.69, "magnetic_order": "none", "dimensions_of_bonding": 3, "is_polar": false, "nearest_neighbours_Å": {"Zn–Ga": 2.46, "Ca–Ga": 3.18}, "neighbours": {"Ca": "6 Ga (1 at 3.18, 3 at 3.20 and 2 at 3.40 Å) and 10 Zn (1 at 3.19, 3 at 3.20 and 6 at 3.40 Å)", "Zn1": "4 Ga at 2.56 Å, 4 Zn at 2.95 Å and 4 Ca at 3.40 Å [distorted cuboctahedron]", "Zn2": "3 Ga (2 at 2.53 and 1 at 2.94 Å), 5 Zn (2 at 2.54 and 3 at 2.95 Å) and 4 Ca at 3.40 Å [distorted cuboctahedron]", "Zn3": "3 Ga (1 at 2.46 and 2 at 2.54 Å), 2 Zn at 2.54 Å and 4 Ca (1 at 3.19 and 3 at 3.20 Å)", "Ga1": "6 Zn (4 at 2.54 and 2 at 2.94 Å), 2 Ga at 2.95 Å and 4 Ca at 3.40 Å [distorted cuboctahedron]", "Ga2": "5 Zn (1 at 2.46, 2 at 2.53 and 2 at 2.56 Å) and 4 Ca (1 at 3.18 and 3 at 3.20 Å)"}, "lowest_mixture_of_other_formulas": [{"formula": "CaGa2", "space_group": "P6_3/mmc", "share_of_atoms": 0.45, "formation_energy_eV_per_atom": -0.601, "structure_is_from": "the Materials Project"}, {"formula": "Ca4Zn51", "space_group": "R-3", "share_of_atoms": 0.444, "formation_energy_eV_per_atom": -0.196, "structure_is_from": "the Materials Project"}, {"formula": "CaZn5", "space_group": "P6/mmm", "share_of_atoms": 0.106, "formation_energy_eV_per_atom": -0.263, "structure_is_from": "the Materials Project"}], "energy_above_that_mixture_meV_per_atom": 18}, "notes_on_the_results": {"notes": ["The relaxed crystal is itself among the listed phases, one from Alexandria.", "No lower state came from starting with parallel spins."]}, "run_times": {"relaxation_and_ground_state": ["The learned potential PET-MAD, first guess at the structure, which DFT may not use (20 atoms): 15 s on 4 vCPUs (AMD EPYC).", "r²SCAN single point, 2 runs (20 atoms): 28 s (96 k-points, light settings) and 40 s (32 k-points, spin-polarised) on 4 vCPUs (Intel Xeon).", "r²SCAN single point, 3 runs (20 atoms): from 10 s (96 k-points, spin-polarised, light settings) to 13 s (288 k-points) on 16 vCPUs, summing to 34 s.", "r²SCAN relaxation, 2 runs (20 atoms): 27 s (288 k-points, 6 steps) and 35 s (144 k-points, 5 steps) on 16 vCPUs.", "r²SCAN single point with band energies (20 atoms, 144 k-points, bands at 122 k-points): 27 s on 16 vCPUs (AMD EPYC).", "Together these used 38 vCPU-minutes."]}}